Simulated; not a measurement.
{"material": "amorphous SiO₂/largely crystalline HfO₂ with an oxide layer of 50% Sn and 50% Ti, at 10.9×10¹⁴ cations/cm²", "family": "thinner and thicker dipole layers between amorphous silica and largely crystalline hafnia", "design": {"dopant": "Ti", "codopant": "Sn", "share": 50, "cations": 12}, "added_cations_1e14_per_cm2": {"Sn": 5.44, "Ti": 5.44}, "method": "Learned potentials made this structure. NEP89 quenched the two films, and PET-MAD relaxed them, and then, with every mass set to 25 u, melted the middle of the stack at 5000 K, held it at 3200 K for 4.5 ps, cooled it to 1400 K in 9 ps and then to 100 K, and relaxed it. r²SCAN at 500 eV (PAW, Γ point, dipole correction) then relaxed it for up to 12 steps, towards 0.12 eV/Å. Atoms tagged 0 stayed where the potentials put them, and those tagged 2 moved as one body. The undoped stacks' and crystalline oxides' values were calculated beforehand in the DFT code, with the same PAW files. A threshold shift is the vacuum step of a blank, which is the same stack with a layer of HfO₂, less this stack's. The blank's layer has as many cations as this one. What HSE06 adds to the blank is taken from a blank with eight. No cell was tested for whether bonds still join the silica to the hafnia.", "check_against_measurements": "At this dose the method failed its check. With La, Al and Y, mean shifts from the blank were 0.37 V off, where predicting no shift gives 0.29, though the three came out in the measured order. From the stack with no layer, which wasn't the check's zero, they were 0.20 V off. The measured values were interpolated or scaled from other doses, and the other elements and quantities are unchecked at this one. No measured shift was compared for Sn. Measured with Ti alone, in other stacks: about +0.25 V for 1 nm of its oxide (Maeng et al., Applied Physics Letters 96, 082905, 2010).", "limits": "There is no silicon channel, gate metal or fixed charge, and the layer was put at the interface by hand. The potentials have no explicit long-range electrostatics. PET-MAD's energies favour large dipoles more than r²SCAN's do, so it probably exaggerates differences between layers. The slab's free faces can set its gap. The melt's height is fixed by an assumed volume for each oxide, which the added thickness mostly repeats.", "note": "This is one small glass. Its step scatters from glass to glass by 0.6 to 1.2 V, depending on the layer, so only the mean of many is a prediction. A state's shares are as the DFT code divides it among the atoms, and another division would give other shares.", "zero_of_the_shifts": "The blank only adds HfO₂ to HfO₂, which should shift nothing, yet its vacuum step lies 0.41 ± 0.05 V from that of the stack with no layer, for an unknown cause. So the zero of these shifts is unsure by about that much, and those from the blank were mostly more negative than the measured ones. This layer's mean shift is negative from the blank and positive from the stack with no layer, so the calculation doesn't show which way it moves a threshold.", "threshold_shift_of_all_cells_V": {"mean": -0.137, "standard_error": 0.065, "cells": 120, "mean_from_the_stack_with_no_layer": 0.294}, "r2SCAN": {"vacuum_step_hafnia_less_silica_eV": -1.536, "slab_gap_eV": 3.243, "highest_filled_state_shares": {"O": 0.95, "Si": 0.0, "Hf": 0.05, "Sn": 0.0, "Ti": 0.0}, "lowest_empty_state_shares": {"O": 0.27, "Si": 0.0, "Hf": 0.06, "Sn": 0.05, "Ti": 0.61}, "threshold_shift_V": -0.348, "largest_force_left_eV_per_angstrom": 0.109, "dopants": {"Sn": {"effective_coordination_number": 5.22, "oxygen_bond_angstrom": 2.04, "share_of_its_oxygens_on_Si": 0.14, "share_of_its_oxygens_on_Hf": 0.71}, "Ti": {"effective_coordination_number": 4.15, "oxygen_bond_angstrom": 1.863, "share_of_its_oxygens_on_Si": 0.3, "share_of_its_oxygens_on_Hf": 0.43}}, "Si_O_Si_bridges": 42, "oxygens_on_one_Si": 12, "O_O_bonds": 0}, "structure_from_the_learned_potentials": {"cell_angstrom": [10.5, 10.5, 31.0], "elements": "O O O Si O O O Si Si Si O O O O Si O O O O O O O O O O Si Si O O O Si Si O Si O O Si O O O Si Si Si O Si O O Si O O O O O O O O Si O Si O O Si Si O Si O Si Si O Si O O O Hf O O Hf O O Hf O O O Hf O O Hf Hf Hf O O Hf Hf O O O Hf Hf O O O O O O O Hf O Hf Hf Hf O O O O O O O Hf O O Hf O O Hf O Hf O O O Hf Hf O Hf O O O O O O O O Hf Hf O Sn Ti O O O O O Ti O Sn Sn Ti O O Sn Ti O O O O O O O O Ti O O Ti Sn Sn O O O O O O", "tags": "100111011010110110000010100110101110001000001010011100100010110000110111221221111112122221112211212222122111121212221111221121111111212112222121111111111111111111111111111111111111", "positions_angstrom": [[6.695, 9.224, 12.664], [8.244, 7.063, 5.388], [1.873, 1.411, 7.207], [2.31, 6.427, 11.778], [4.389, 8.292, 13.417], [2.339, 5.957, 10.257], [1.326, 9.439, 7.476], [6.822, 6.298, 11.105], [9.738, 2.586, 9.842], [7.905, 9.722, 8.683], [6.581, 1.311, 12.184], [9.821, 8.393, 6.666], [8.09, 7.018, 11.846], [9.416, 5.521, 17.225], [4.308, 3.884, 6.596], [1.917, 0.089, 12.273], [6.132, 2.41, 9.772], [9.495, 9.501, 9.013], [7.973, 9.884, 5.472], [5.726, 4.216, 5.873], [7.394, 2.097, 5.74], [3.8, 10.243, 7.701], [0.396, 2.221, 10.926], [7.485, 3.846, 7.789], [7.327, 5.806, 9.625], [7.238, 3.66, 6.176], [0.405, 1.994, 6.956], [9.405, 9.647, 12.332], [6.168, 5.089, 12.006], [1.698, 5.361, 7.943], [6.23, 6.663, 15.46], [2.68, 9.256, 8.324], [4.216, 3.874, 10.787], [2.71, 9.551, 11.349], [8.53, 1.702, 10.478], [7.784, 0.582, 7.802], [1.443, 4.853, 6.412], [3.001, 4.612, 5.902], [7.435, 10.358, 15.053], [8.394, 4.509, 5.398], [8.338, 4.94, 8.647], [3.43, 1.327, 7.596], [1.965, 6.646, 8.882], [0.536, 7.417, 8.939], [5.295, 8.654, 12.112], [4.382, 4.26, 8.2], [9.322, 4.151, 9.687], [0.031, 8.687, 8.069], [7.431, 8.528, 7.644], [2.267, 9.739, 9.808], [4.968, 3.913, 16.227], [7.275, 7.534, 14.573], [0.649, 3.451, 6.319], [0.347, 5.81, 5.609], [7.006, 10.202, 9.971], [4.195, 2.248, 6.509], [9.213, 5.822, 5.924], [9.158, 5.789, 7.551], [4.632, 4.525, 12.201], [9.852, 1.128, 6.076], [2.238, 1.103, 15.481], [0.676, 6.477, 14.018], [8.248, 0.815, 6.248], [3.086, 7.684, 8.263], [8.273, 8.459, 6.229], [10.147, 2.132, 8.352], [3.648, 7.575, 14.642], [4.704, 3.164, 9.444], [3.798, 1.894, 9.069], [6.961, 1.265, 10.61], [0.952, 5.923, 12.519], [5.637, 7.437, 11.069], [9.407, 1.11, 23.336], [5.483, 9.946, 24.037], [5.028, 8.302, 19.634], [4.209, 2.804, 25.235], [5.682, 6.267, 23.725], [7.223, 4.528, 20.55], [9.763, 7.966, 22.983], [9.159, 4.044, 21.043], [2.274, 4.632, 20.432], [4.71, 6.354, 15.002], [8.798, 8.036, 16.683], [3.103, 7.829, 24.981], [10.437, 4.323, 19.422], [1.315, 4.48, 23.542], [5.576, 2.734, 23.694], [8.036, 1.067, 24.873], [0.645, 6.476, 23.524], [5.717, 0.887, 19.802], [10.017, 5.941, 21.37], [6.589, 2.834, 19.432], [2.862, 4.483, 24.844], [3.664, 9.784, 25.43], [9.152, 3.941, 23.07], [7.459, 7.04, 22.636], [0.244, 2.678, 23.802], [1.229, 9.555, 19.633], [6.282, 8.215, 24.526], [7.131, 6.054, 25.222], [4.069, 4.387, 23.199], [6.597, 4.452, 23.318], [6.078, 7.536, 16.851], [8.997, 9.588, 24.835], [1.408, 8.424, 24.072], [1.101, 6.196, 19.9], [6.956, 2.608, 14.856], [4.304, 0.832, 21.252], [8.982, 7.836, 21.079], [8.258, 7.688, 24.396], [4.453, 6.114, 18.244], [9.405, 2.737, 25.354], [6.765, 4.526, 18.123], [1.732, 2.813, 25.407], [1.833, 6.238, 25.286], [1.387, 0.821, 23.866], [0.206, 2.738, 21.628], [6.626, 9.55, 19.997], [5.392, 2.678, 21.585], [7.903, 10.13, 18.414], [10.494, 9.917, 23.273], [4.136, 7.857, 23.323], [2.841, 9.884, 20.897], [3.699, 2.687, 15.08], [6.42, 0.124, 25.612], [3.689, 7.995, 21.246], [8.022, 9.551, 21.298], [0.415, 0.94, 19.188], [7.445, 7.465, 19.734], [4.007, 8.119, 17.88], [9.137, 1.285, 18.116], [2.535, 7.75, 19.432], [8.169, 4.38, 24.72], [1.848, 5.713, 17.896], [6.7, 1.005, 23.308], [4.862, 6.069, 21.158], [8.513, 2.33, 19.869], [6.93, 2.819, 25.203], [9.561, 6.113, 24.732], [4.086, 1.007, 23.359], [4.288, 6.095, 25.244], [3.496, 4.317, 17.726], [2.962, 1.203, 25.005], [5.275, 9.573, 21.816], [0.063, 0.732, 12.182], [8.981, 6.519, 15.799], [2.718, 9.89, 18.008], [10.431, 7.916, 19.539], [3.551, 8.558, 15.916], [2.896, 2.211, 20.975], [4.655, 3.73, 19.328], [6.462, 1.045, 14.063], [1.957, 6.945, 21.775], [6.154, 5.973, 19.455], [7.222, 9.271, 16.676], [8.315, 8.366, 13.037], [0.143, 5.408, 15.117], [4.33, 9.728, 11.369], [3.983, 4.133, 21.206], [3.74, 0.262, 16.673], [7.245, 5.382, 15.638], [2.126, 7.076, 14.449], [2.364, 3.956, 15.873], [10.1, 2.66, 16.722], [2.3, 8.039, 11.77], [4.013, 1.901, 17.159], [4.78, 0.879, 14.792], [0.195, 9.672, 21.344], [6.767, 3.646, 16.382], [7.304, 2.189, 17.552], [9.866, 7.46, 14.116], [0.398, 1.3, 15.626], [1.253, 2.735, 19.963], [0.574, 4.425, 16.987], [4.376, 3.476, 13.394], [10.282, 1.488, 13.959], [5.3, 9.844, 17.374], [3.619, 5.78, 12.459], [10.013, 0.142, 16.629], [1.913, 3.089, 18.152]]}, "structure_after_r2SCAN": {"cell_angstrom": [10.5, 10.5, 31.0], "elements": "O O O Si O O O Si Si Si O O O O Si O O O O O O O O O O Si Si O O O Si Si O Si O O Si O O O Si Si Si O Si O O Si O O O O O O O O Si O Si O O Si Si O Si O Si Si O Si O O O Hf O O Hf O O Hf O O O Hf O O Hf Hf Hf O O Hf Hf O O O Hf Hf O O O O O O O Hf O Hf Hf Hf O O O O O O O Hf O O Hf O O Hf O Hf O O O Hf Hf O Hf O O O O O O O O Hf Hf O Sn Ti O O O O O Ti O Sn Sn Ti O O Sn Ti O O O O O O O O Ti O O Ti Sn Sn O O O O O O", "tags": "100111011010110110000010100110101110001000001010011100100010110000110111221221111112122221112211212222122111121212221111221121111111212112222121111111111111111111111111111111111111", "positions_angstrom": [[7.012, 9.315, 12.563], [8.244, 7.063, 5.388], [1.873, 1.411, 7.207], [2.569, 6.485, 11.761], [4.716, 8.474, 13.41], [2.398, 5.992, 10.259], [1.326, 9.439, 7.476], [7.043, 6.382, 11.1], [9.778, 2.61, 9.837], [7.905, 9.722, 8.683], [6.699, 1.399, 12.17], [9.821, 8.393, 6.666], [8.329, 7.067, 11.847], [9.97, 5.756, 17.35], [4.308, 3.884, 6.596], [2.206, 0.17, 12.266], [6.16, 2.388, 9.727], [9.495, 9.501, 9.013], [7.973, 9.884, 5.472], [5.726, 4.216, 5.873], [7.394, 2.097, 5.74], [3.8, 10.243, 7.701], [0.472, 2.288, 10.897], [7.485, 3.846, 7.789], [7.416, 5.895, 9.592], [7.238, 3.66, 6.176], [0.405, 1.994, 6.956], [9.719, 9.765, 12.34], [6.421, 5.13, 11.945], [1.698, 5.361, 7.943], [6.709, 6.878, 15.47], [2.68, 9.256, 8.324], [4.357, 3.899, 10.789], [2.936, 9.603, 11.319], [8.582, 1.72, 10.445], [7.784, 0.582, 7.802], [1.443, 4.853, 6.412], [3.001, 4.612, 5.902], [7.921, 10.587, 14.961], [8.394, 4.509, 5.398], [8.338, 4.94, 8.647], [3.43, 1.327, 7.596], [1.965, 6.646, 8.882], [0.536, 7.417, 8.939], [5.57, 8.781, 12.062], [4.382, 4.26, 8.2], [9.334, 4.166, 9.684], [0.031, 8.687, 8.069], [7.431, 8.528, 7.644], [2.344, 9.754, 9.823], [5.533, 4.187, 16.287], [7.651, 7.852, 14.59], [0.649, 3.451, 6.319], [0.347, 5.81, 5.609], [7.033, 10.222, 9.976], [4.195, 2.248, 6.509], [9.213, 5.822, 5.924], [9.158, 5.789, 7.551], [4.887, 4.599, 12.142], [9.852, 1.128, 6.076], [2.779, 1.397, 15.537], [1.103, 6.607, 14.092], [8.248, 0.815, 6.248], [3.086, 7.684, 8.263], [8.273, 8.459, 6.229], [10.147, 2.132, 8.352], [4.077, 7.728, 14.672], [4.734, 3.154, 9.429], [3.798, 1.894, 9.069], [7.026, 1.294, 10.584], [1.31, 5.956, 12.631], [5.873, 7.522, 11.069], [10.196, 1.377, 23.364], [6.272, 10.214, 24.065], [5.764, 8.569, 19.611], [4.999, 3.071, 25.262], [6.472, 6.534, 23.752], [7.97, 4.793, 20.507], [10.534, 8.241, 22.947], [9.877, 4.23, 21.062], [3.05, 4.865, 20.366], [5.202, 6.543, 14.989], [9.331, 8.268, 16.676], [3.892, 8.097, 25.008], [11.14, 4.544, 19.449], [2.104, 4.747, 23.569], [6.366, 3.001, 23.722], [8.826, 1.334, 24.9], [1.434, 6.743, 23.552], [6.481, 1.125, 19.817], [10.765, 6.115, 21.425], [7.294, 3.08, 19.416], [3.652, 4.75, 24.871], [4.453, 10.052, 25.457], [9.916, 4.183, 23.095], [8.205, 7.265, 22.659], [1.034, 2.945, 23.829], [1.965, 9.812, 19.7], [7.071, 8.482, 24.554], [7.92, 6.322, 25.249], [4.858, 4.654, 23.226], [7.386, 4.72, 23.345], [6.624, 7.716, 16.888], [9.786, 9.855, 24.862], [2.198, 8.692, 24.099], [1.834, 6.449, 19.977], [7.362, 2.83, 14.819], [5.084, 1.071, 21.281], [9.568, 7.873, 21.125], [9.047, 7.956, 24.423], [5.062, 6.346, 18.314], [10.195, 3.004, 25.382], [7.413, 4.764, 18.079], [2.521, 3.08, 25.434], [2.622, 6.505, 25.313], [2.176, 1.088, 23.894], [0.96, 2.987, 21.657], [7.386, 9.783, 19.998], [6.157, 2.945, 21.603], [8.501, 10.354, 18.323], [11.283, 10.184, 23.3], [4.926, 8.124, 23.35], [3.717, 10.124, 20.841], [4.228, 2.957, 15.169], [7.21, 0.391, 25.64], [4.468, 8.238, 21.261], [8.902, 9.725, 21.187], [1.073, 1.152, 19.152], [8.116, 7.65, 19.709], [4.65, 8.362, 17.902], [9.787, 1.479, 18.114], [3.248, 7.984, 19.499], [8.958, 4.648, 24.747], [2.444, 5.976, 17.962], [7.489, 1.273, 23.335], [5.606, 6.315, 21.15], [9.201, 2.539, 19.87], [7.72, 3.086, 25.23], [10.35, 6.38, 24.759], [4.876, 1.275, 23.386], [5.077, 6.362, 25.271], [4.1, 4.582, 17.822], [3.751, 1.47, 25.033], [6.111, 9.827, 21.841], [0.374, 0.842, 12.21], [9.515, 6.692, 15.9], [3.376, 10.114, 18.036], [11.157, 8.194, 19.749], [4.044, 8.679, 15.967], [3.648, 2.444, 21.006], [5.371, 3.964, 19.35], [6.858, 1.251, 14.041], [2.744, 7.157, 21.834], [6.813, 6.186, 19.405], [7.769, 9.493, 16.592], [8.601, 8.47, 12.985], [0.649, 5.578, 15.26], [4.554, 9.792, 11.289], [4.72, 4.371, 21.236], [4.317, 0.504, 16.67], [7.783, 5.626, 15.599], [2.551, 7.242, 14.48], [2.943, 4.242, 15.967], [10.697, 2.891, 16.764], [2.564, 8.094, 11.775], [4.638, 2.119, 17.19], [5.237, 1.06, 14.83], [1.235, 10.213, 21.444], [7.329, 3.861, 16.361], [7.95, 2.437, 17.526], [10.256, 7.533, 14.142], [0.94, 1.565, 15.597], [1.972, 2.898, 19.996], [1.152, 4.656, 17.128], [4.71, 3.609, 13.388], [10.751, 1.713, 13.943], [5.891, 10.065, 17.264], [3.928, 5.889, 12.376], [10.593, 0.374, 16.574], [2.555, 3.298, 18.19]]}, "run_times": ["melt and quench of 2 cells with the learned potential PET-MAD, 64 runs (180 atoms): 2,502 to 6,397 s each on 4 vCPUs (AMD EPYC, Intel Xeon).", "r²SCAN relaxation, 127 runs (180 atoms): 124 to 801 s each on 16 vCPUs (AMD EPYC, Intel Xeon).", "HSE06 single point, 4 runs (180 atoms): 538 to 1,555 s each on 16 vCPUs (AMD EPYC, Intel Xeon)."]}